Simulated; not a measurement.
{"material": "amorphous In₂₇Zn₂₇Al₂₅Sn₂₁ oxide", "family": "amorphous oxide semiconductors", "design": {"base": "Zn", "second": "Sn", "second_percent": 21, "third": "In", "third_percent": 27, "fourth": "Al", "fourth_percent": 25}, "nominal_atomic_percent": {"Al": 10.12, "In": 10.93, "O": 59.51, "Sn": 8.5, "Zn": 10.93}, "method": "One cell of this glass, which learned potentials quenched from the melt and DFT then relaxed. One cell's values scatter about the glass's. Springs kept the hot anions from pairing. So fast a quench leaves more disorder than a real glass has, and the composition may really crystallise or unmix. VASP then calculated the cells in r²SCAN+rVV10 at one k-point, without spin. A cell counts as relaxed if no force is over 0.15 eV/Å. A learned potential proposes how the ions follow a strain or a field, and directions in which it slides are pinned. That can leave one cell's modulus a fifth too high. The moduli are Voigt's averages, an upper bound. Neighbours are counted within 1.32 times the cation's usual distance to its three nearest anions, and their means are over the cations. The mean bond length averages each kind of bond's median. The formation energy is from the elements' crystals and molecules, whose runs had their own cutoff and k-meshes, with no correction. The electrons' responses are plain r²SCAN's. ε∞ is from our DFT code, by perturbation theory on a 3×3×3 mesh, with the cells as VASP had relaxed them. The ions' part of κ is VASP's, with Born charges from a finite field at one k-point. The spectrum is VASP's, of independent electrons on a 3×3×3 mesh, with the empty bands raised by HSE06's shift. Tauc's line is fitted where α is 30,000 to 200,000 per cm, and no gap is given where it ends well below the cells' lowest transitions. The index is at 633 nm, from our DFT code's ε∞, with that spectrum's dispersion.", "check_against_measurements": {"summary": "Against measurements on dense films and bulk glasses of oxides and oxynitrides, this method's mean error, and its root-mean-square error in a change, were: density 1% low and 5% (45 cases); Young's modulus 18% low and 21% (29 cases); index 1% high and 3% (34 cases); dielectric constant κ 3% low and 37% (76 cases); Tauc gap 13% low and 23% (31 cases, and 1 with no value). Over amorphous materials of all sorts, they were 1% high and 2% for 50 bond lengths, and 1% high and 13% for 53 coordination numbers. No formation energy or thermal conductivity was compared. Those cases had ε∞ from VASP's finite field at one k-point, so the index and κ with our DFT code's ε∞ haven't been compared with measurements.", "properties": {"density": {"bar": "met", "least_change_taken_as_resolved": "12%"}, "Young's modulus": {"bar": "missed, with an error in a change of 21% (23% among films), against a bar of 11% and 64% for predicting no change", "least_change_taken_as_resolved": "26%"}, "refractive index": {"bar": "missed, with an error in a change of 4.1% among films, against a bar of 3.5% and 19% for predicting no change", "least_change_taken_as_resolved": "7%"}, "dielectric constant κ": {"bar": "missed, with an error in a change of 37% (45% among films), against a bar of 15% and 90% for predicting no change", "least_change_taken_as_resolved": "57%"}, "mean bond length": {"bar": "missed, with an error in a change of 2.7% among films, against a bar of 2% and 22% for predicting no change", "least_change_taken_as_resolved": "4%"}, "mean coordination number": {"bar": "missed, with an error in a change of 13% (15% among films), against a bar of 10% and 69% for predicting no change", "least_change_taken_as_resolved": "17%"}}}, "atoms_in_the_cell": {"Al": 11, "In": 11, "O": 62, "Sn": 9, "Zn": 11}, "density_g_per_cm3": 5.5, "youngs_modulus_gpa": 109.075, "mean_coordination": 4.952, "mean_bond_length_angstrom": 2.008, "formation_energy_ev_per_atom": -2.073, "static_dielectric_constant": 12.539, "refractive_index": 1.985, "tauc_gap_ev": 2.786, "bulk_modulus_gpa": 93.702, "shear_modulus_gpa": 41.759, "electronic_dielectric_constant": 3.79, "hse06_gap_between_levels_at_gamma_ev": 2.678, "failures": [], "structure_from_the_learned_potential": {"cubic_cell_side_angstrom": 10.964, "positions_angstrom": {"Al": [[9.206, 10.518, 7.206], [10.217, 1.92, 5.552], [1.729, 3.642, 2.294], [6.762, 1.707, 8.7], [10.921, 8.807, 2.515], [2.738, 8.729, 9.687], [5.013, 7.988, 8.648], [0.217, 6.809, 10.756], [9.106, 6.224, 8.851], [6.872, 8.674, 6.145], [5.754, 0.888, 5.886]], "In": [[0.305, 9.788, 10.729], [8.261, 6.143, 0.797], [0.184, 4.679, 6.885], [1.392, 0.804, 8.02], [2.96, 5.473, 9.375], [8.75, 6.473, 4.273], [4.003, 0.452, 9.949], [5.703, 6.468, 3.64], [0.579, 3.733, 10.477], [2.912, 9.842, 2.208], [3.361, 4.456, 4.599]], "O": [[10.492, 7.886, 1.005], [1.568, 7.919, 6.078], [5.109, 4.208, 3.3], [7.179, 7.95, 4.531], [1.641, 5.815, 0.068], [10.316, 7.955, 4.091], [5.393, 1.187, 7.562], [6.3, 3.394, 7.999], [10.227, 2.129, 3.81], [2.003, 10.396, 9.653], [4.055, 6.436, 4.811], [5.569, 7.008, 9.995], [9.399, 10.166, 10.066], [1.89, 5.366, 5.871], [0.892, 1.947, 6.198], [5.795, 7.846, 7.161], [4.364, 9.473, 9.261], [9.408, 0.37, 5.654], [4.549, 4.202, 9.968], [4.742, 8.745, 2.754], [8.546, 8.996, 6.636], [10.343, 6.531, 7.672], [8.054, 2.693, 9.681], [6.952, 0.45, 2.925], [2.237, 10.638, 4.041], [7.825, 5.364, 8.067], [5.689, 2.404, 1.483], [0.88, 10.119, 1.662], [6.844, 2.327, 5.44], [8.18, 0.637, 8.155], [10.033, 5.482, 10.277], [3.643, 2.907, 5.999], [7.231, 5.226, 5.021], [6.793, 4.68, 0.352], [8.391, 7.354, 9.992], [0.187, 3.419, 1.496], [4.376, 6.112, 1.599], [8.942, 1.367, 0.849], [4.103, 5.068, 7.623], [10.427, 5.374, 4.937], [7.989, 2.889, 2.746], [2.304, 2.778, 3.692], [6.821, 7.103, 1.961], [2.998, 1.969, 8.907], [1.844, 5.278, 3.08], [9.511, 10.028, 2.945], [6.285, 10.228, 5.558], [3.183, 8.292, 0.442], [5.985, 1.088, 10.129], [0.147, 1.784, 9.561], [0.918, 8.039, 9.625], [9.477, 3.264, 6.538], [1.301, 4.335, 8.643], [2.864, 3.538, 1.0], [9.273, 5.607, 2.468], [6.432, 9.501, 0.531], [10.866, 10.172, 7.706], [2.83, 0.067, 6.618], [3.245, 7.406, 8.511], [3.958, 0.188, 1.043], [4.739, 1.156, 4.408], [1.606, 7.951, 2.981]], "Sn": [[5.238, 7.9, 0.873], [4.268, 3.084, 7.868], [9.272, 1.179, 9.864], [2.674, 1.372, 5.037], [8.943, 0.963, 2.768], [4.754, 4.162, 1.046], [6.13, 2.43, 3.481], [1.016, 6.643, 4.477], [7.579, 4.014, 6.533]], "Zn": [[3.381, 6.639, 6.608], [7.929, 9.084, 10.541], [7.512, 2.87, 0.649], [2.239, 9.548, 5.585], [0.297, 8.229, 7.632], [6.111, 9.763, 3.625], [9.257, 9.499, 4.793], [2.481, 6.646, 1.7], [9.789, 3.847, 2.892], [6.285, 5.133, 9.381], [5.902, 0.372, 1.049]]}}, "structure_relaxed_by_dft": {"cubic_cell_side_angstrom": 10.942, "positions_angstrom": {"Al": [[9.185, 10.493, 7.203], [10.199, 1.916, 5.544], [1.705, 3.62, 2.296], [6.757, 1.712, 8.688], [10.89, 8.792, 2.494], [2.742, 8.721, 9.666], [5.009, 7.96, 8.629], [0.218, 6.798, 10.724], [9.091, 6.213, 8.819], [6.861, 8.649, 6.135], [5.735, 0.881, 5.897]], "In": [[0.312, 9.793, 10.686], [8.254, 6.139, 0.783], [0.19, 4.652, 6.873], [1.4, 0.804, 8.004], [2.963, 5.493, 9.347], [8.727, 6.465, 4.254], [4.025, 0.452, 9.918], [5.695, 6.424, 3.64], [0.628, 3.716, 10.463], [2.902, 9.825, 2.199], [3.346, 4.448, 4.604]], "O": [[10.454, 7.863, 0.995], [1.56, 7.896, 6.055], [5.09, 4.198, 3.315], [7.159, 7.942, 4.513], [1.644, 5.806, 0.059], [10.288, 7.938, 4.073], [5.371, 1.18, 7.576], [6.288, 3.386, 7.984], [10.229, 2.121, 3.804], [2.02, 10.382, 9.622], [4.028, 6.439, 4.781], [5.527, 6.964, 9.978], [9.378, 10.159, 10.042], [1.878, 5.349, 5.858], [0.893, 1.955, 6.196], [5.779, 7.807, 7.136], [4.389, 9.449, 9.258], [9.387, 0.367, 5.644], [4.527, 4.185, 9.937], [4.718, 8.72, 2.755], [8.532, 8.965, 6.634], [10.337, 6.513, 7.646], [8.054, 2.718, 9.647], [6.941, 0.436, 2.936], [2.21, 10.629, 4.022], [7.812, 5.362, 8.024], [5.668, 2.401, 1.496], [0.876, 10.108, 1.645], [6.821, 2.323, 5.447], [8.165, 0.647, 8.136], [10.013, 5.474, 10.247], [3.632, 2.903, 6.002], [7.206, 5.216, 5.003], [6.773, 4.672, 0.354], [8.361, 7.346, 9.943], [0.168, 3.388, 1.486], [4.357, 6.085, 1.594], [8.888, 1.352, 0.849], [4.116, 5.081, 7.592], [10.387, 5.349, 4.927], [7.97, 2.883, 2.77], [2.295, 2.773, 3.692], [6.808, 7.072, 1.963], [2.986, 1.972, 8.905], [1.815, 5.261, 3.068], [9.504, 10.014, 2.934], [6.27, 10.203, 5.564], [3.175, 8.27, 0.438], [6.01, 1.095, 10.137], [0.159, 1.78, 9.544], [0.925, 8.031, 9.607], [9.454, 3.249, 6.529], [1.322, 4.33, 8.621], [2.836, 3.528, 0.989], [9.253, 5.602, 2.456], [6.417, 9.464, 0.541], [10.851, 10.162, 7.693], [2.83, 0.058, 6.602], [3.234, 7.416, 8.472], [3.959, 0.187, 1.037], [4.726, 1.153, 4.416], [1.594, 7.938, 2.969]], "Sn": [[5.223, 7.875, 0.883], [4.251, 3.096, 7.871], [9.256, 1.196, 9.848], [2.671, 1.369, 5.031], [8.927, 0.966, 2.77], [4.736, 4.145, 1.035], [6.11, 2.422, 3.488], [1.002, 6.622, 4.462], [7.561, 4.001, 6.516]], "Zn": [[3.374, 6.655, 6.58], [7.916, 9.075, 10.52], [7.49, 2.865, 0.645], [2.22, 9.526, 5.558], [0.309, 8.215, 7.614], [6.111, 9.715, 3.62], [9.254, 9.481, 4.783], [2.468, 6.631, 1.7], [9.764, 3.845, 2.899], [6.284, 5.114, 9.351], [5.908, 0.358, 1.074]]}}, "run_times": ["r²SCAN response to a field in our DFT code, 4 runs (99 to 104 atoms): 26 to 35 s each on one H100."]}